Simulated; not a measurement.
{"formula": "Ca2AuZn3Al4", "space_group": "P-4m2", "property": "Bader charges", "method": {"name": "r²SCAN, with Bader's analysis of the density", "program": "our DFT code", "known_error": "In our tests on over 100 crystals, our DFT code's and VASP's mean charges of an element differed by 0.01 e in the median, and by about 0.3 e at most, in perchlorates, where our DFT code's match a calculation with all the electrons."}, "notes": ["Sites are numbered by element in the order of the structure's list, and are given only where an element's atoms differ by 0.05 e or more.", "A Bader charge is not an oxidation state: in a salt it's usually smaller, and in an alloy it also counts how the atoms share the space.", "Our own script averages the atoms' charges, and gives any maximum of the density on a bond between two like atoms of a non-metal or metalloid to those atoms.", "Electrons between the atoms, as in an electride, count as an atom's unless the density has a maximum there.", "The values leave out spin–orbit coupling."], "structure": {"cell": {"a": 4.201, "c": 10.984}, "sites": [["Ca", "2g", 0, 0.5, 0.2496], ["Au", "1a", 0, 0, 0], ["Zn", "1b", 0.5, 0.5, 0], ["Zn", "2g", 0, 0.5, 0.6385], ["Al", "1c", 0.5, 0.5, 0.5], ["Al", "1d", 0, 0, 0.5], ["Al", "2g", 0, 0.5, 0.8662]], "relaxed_in": "r²SCAN", "starting_structure": "a calculated one from the Alexandria database"}, "values": {"mean_charges_e": {"Ca": 1.38, "Au": -2.15, "Zn": -1.37, "Al": 0.88}, "charges_of_unlike_sites_e": {"Zn1": -0.65, "Zn2": -1.73, "Al1": 0.69, "Al2": 0.69, "Al3": 1.06}, "mean_basin_volumes_Å3": {"Ca": 14.4, "Au": 31.5, "Zn": 25.2, "Al": 14.5}}, "ground_state": {"method": "r²SCAN", "program": "our DFT code", "energy_above_hull_meV_per_atom": 54, "magnetic_order": "none"}, "run_times": {"this_property": ["Our DFT code, r²SCAN single point with Bader charges (10 atoms, 432 k-points): 29 s on 4 vCPUs (AMD EPYC)."]}}